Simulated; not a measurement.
{"formula": "C8H15B9O2Ru", "space_group": "P2_1", "property": "Mössbauer parameters", "of": {"nucleus": "99Ru"}, "method": {"name": "r²SCAN+rVV10", "program": "dft", "known_error": "In our tests its isomer shifts missed 11 measured ones by 0.06 mm/s on average, of a range of 1.9."}, "notes": ["The parameters are for atoms at rest. Velocities are for the γ ray of 89.4 keV. The coupling is eQVzz, for the excited level's tabulated quadrupole moment Q of +231 mb (Stone, IAEA, INDC(NDS)-0833, 2021).", "The isomer shift is against Ru metal, from the density at the nucleus by a straight line that is fitted to the measured shifts of 11 sites. Four of those are complex ions, which we calculated in salts of our own choice. We haven't compared this nucleus's calculated couplings with measured ones.", "The remaining notes are on the crystal's structure and ground state.", "In a crystal of molecules, the gap in r²SCAN+rVV10 was typically 35 to 45% narrower than by G₀W₀ in our tests."], "structure": {"cell": {"a": 7.035, "b": 10.89, "c": 8.454, "beta": 95.47}, "sites": [["Ru", "2a", 0.2352, -0.0017, 0.4551], ["H", "2a", 0.0325, 0.6846, 0.8602], ["H", "2a", 0.0332, 0.6964, 0.5186], ["H", "2a", 0.0751, 0.3394, 0.6754], ["H", "2a", 0.0817, 0.3902, 1.0024], ["H", "2a", 0.1537, 0.6663, 0.1386], ["H", "2a", 0.1682, 0.581, 0.7557], ["H", "2a", 0.193, 0.096, 0.9522], ["H", "2a", 0.31, 0.256, 0.5095], ["H", "2a", 0.3107, 0.8225, 0.8828], ["H", "2a", 0.3182, 0.2477, 0.1675], ["H", "2a", 0.3497, 0.7306, 0.4461], ["H", "2a", 0.3721, 0.4656, 0.6177], ["H", "2a", 0.4075, 0.5119, 0.9507], ["H", "2a", 0.4258, 0.2425, 0.8286], ["H", "2a", 0.5163, 0.2029, 0.2994], ["B", "2a", 0.0672, 0.8944, 0.0758], ["B", "2a", 0.0767, 0.8661, 0.2838], ["B", "2a", 0.2026, 0.7696, 0.1632], ["B", "2a", 0.2287, 0.0136, 0.0416], ["B", "2a", 0.2953, 0.8599, 0.013], ["B", "2a", 0.3152, 0.8126, 0.3542], ["B", "2a", 0.4478, 0.8137, 0.1825], ["B", "2a", 0.4629, 0.9654, 0.1065], ["B", "2a", 0.4774, 0.9382, 0.3149], ["C", "2a", 0.0248, 0.6165, 0.7647], ["C", "2a", 0.0561, 0.9634, 0.6012], ["C", "2a", 0.0601, 0.1691, 0.3929], ["C", "2a", 0.1064, 0.0096, 0.2066], ["C", "2a", 0.2511, 0.2028, 0.4083], ["C", "2a", 0.3371, 0.0508, 0.2246], ["C", "2a", 0.3651, 0.186, 0.266], ["C", "2a", 0.4258, 0.0061, 0.6282], ["O", "2a", 0.0546, 0.4419, 0.312], ["O", "2a", 0.4529, 0.5006, 0.2721]], "relaxed_in": "r²SCAN+rVV10", "starting_structure": "a measured one from the Crystallography Open Database"}, "values": {"sites": {"Ru": {"isomer_shift_mm_per_s": -0.11, "quadrupole_coupling_mm_per_s": -0.68, "Vzz_1e21_V_per_m2": -8.75, "asymmetry": 0.68, "Vzz_axis": "at 47° to its shortest bond (to C)"}}}, "ground_state": {"method": "r²SCAN+rVV10", "program": "dft", "energy_above_hull_meV_per_atom": 295, "magnetic_order": "none"}, "notes_on_the_results": {"notes": ["By Löwdin's projections, Ru's d orbitals hold 6.98 electrons, and dxy + dx²−y² − (dxz + dyz)/2 − dz² is −0.16, with z along the axis of Vzz. These counts move charge from anions to cations, so they compare only between sites with like neighbours, and to about 0.03 electron. A positive imbalance makes Vzz more positive, but uneven p orbitals, which aren't counted, often outweigh it.", "The remaining notes are on the crystal's structure and ground state.", "Its volume ends 6% smaller than in the measured structure from which it began. The calculation leaves out thermal and zero-point expansion."]}, "run_times": {"this_property": ["r²SCAN+rVV10 single point with electric field gradients (70 atoms, 72 k-points): 56 s on 16 vCPUs (Intel Xeon).", "r²SCAN+rVV10 single point (70 atoms, 72 k-points): 92 s on 16 vCPUs (Intel Xeon).", "Together these used 39 vCPU-minutes."]}}